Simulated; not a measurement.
{"material": "In on Ga₂AsSb(001)", "family": "semiconductors under one contact", "design": {"semiconductor": "Ga2AsSb", "face": "(001)", "contact": "In"}, "name": "In on Ga₂AsSb(001)", "semiconductor": "Ga2AsSb", "semiconductor_face": "(001)", "contact": "In", "contact_structure": "body-centred tetragonal", "contact_space_group": "I4/mmm", "spin": "none, so any magnetic order is left out", "terminating_element": null, "segregated_element": null, "method": "Periodic cells of alternating semiconductor and contact, each with two interfaces and its own orientation of the contact, which takes the strain. The learned potential PET-MAD chose each cell's endings and arrangement. Our DFT code then relaxed all but the semiconductor's middle in r²SCAN (PAW, 480 eV). A barrier joins r²SCAN's Fermi level to the bulk's HSE06 band edges through the electrostatic potential in that middle, with spin–orbit coupling in the valence edge. It and the interface energy are means of the cell's two interfaces. The interface energy is against the bulk semiconductor and the strained contact, whose strain energy is the learned potential's, at the chemical potentials given, which are in the middle of any range that is left free, and against the pure element for any added atoms. That with no reservoir has each cell at the potentials that favour it least, of those that the two crystals allow with the difference between the two mixed elements held as given. A relaxation has settled once its forces are under 0.12 eV/Å and the next step promises under 0.03 eV, or once they are under 0.35 eV/Å and two steps have gained under 0.03 eV.", "check_against_measurements": {"summary": "The calculated electron barriers were compared with 84 published values, for cleanly laid metals and a few silicides on 16 semiconductors, and their difference between two semiconductors under one contact was 0.42 eV off (root mean square), or 0.38 eV without two partly finished cases. Diamond, SiC, GaN and ZnO were then set aside, as their barriers had been 0.6 to 1.2 eV off in separate checks of changing the contact, and on the other eleven it was 0.30 eV off, against 0.58 eV for predicting none, with barriers that were 0.16 eV too low on average, and nearly 0.4 eV on ZnS, ZnTe and CdTe. The difference between two contacts on one III–V crystal was worse than predicting none, and so was that between two nitrides or other such compounds on Si or Ge. On Ge, counting a later comparison, six of the seven contacts that were calculated under 0.35 eV measure 0.49 to 0.60. The ordered alloys, InAs, GaSb, AlSb, AlP, BP, BAs, BeTe, CdSe, the polar faces of CdS, compound contacts on any of these but Si and Ge, hole barriers, interface energies and the effect of changing the face are unchecked.", "properties": {"electron barrier": {"bar": "missed, with an error in a change of 0.42 eV, against a bar of 0.40 and 1.50 for predicting no change, once two partly finished cases are counted", "least_change_taken_as_resolved": "0.45 eV"}}, "failed": {"a barrier's change between two contacts on one III–V crystal": "an error in a change of 0.22 eV, against a bar of 0.40 and 0.17 for predicting no change", "a barrier's change between two nitrides or other such compounds on Si or Ge": "an error in a change of 0.36 eV, against a bar of 0.40 and 0.26 for predicting no change"}}, "notes": ["arsenic's chemical potential is against its layers as r²SCAN relaxed them, which lie much further apart than in grey arsenic", "every interface is clean and at 0 K; the search lets the outer 3 to 4 Å of each crystal mix, which for a reactive metal can take up most or all of the contact, as that may be only 11 Å thick", "the search is short and can miss the lowest arrangement, and the barriers have no image lowering or band bending", "the k-mesh is shifted to leave out the zone's centre, so states at a band's very edge aren't sampled; a negative barrier means that the Fermi level lies in the band, and its size is rough", "VASP supplied the band edges' small steps from the k-mesh to the true extrema, and the spin–orbit shift", "the two mixed elements' chemical potentials differ as the energies of formation of GaAs and GaSb do, or as nearly as the contact allows", "Ga₂AsSb is an ordered crystal, which stands for the alloy with equal parts", "a parent compound's calculated gap is 0.2 to 0.4 eV too narrow, so this crystal's is probably narrower than the real alloy's"], "caution": "Some of these results are doubtful; see the notes after them.", "electron_barrier_eV": 0.27, "hole_barrier_eV": 0.14, "hse06_band_gap_eV": 0.41, "interface_energy_J_per_m2": 0.31, "interface_energy_with_no_reservoir_J_per_m2": 0.42, "values_are": "means over the cells", "cells_without_a_result": 0, "barrier_standard_error_eV": 0.07, "barrier_standard_error_is": "from the 0.14 eV by which such a contact's cells usually scatter", "chemical_potentials_against_the_elements_eV": {"Ga": -0.2, "As": -0.63, "Sb": -0.2, "In": 0.0}, "cells": [{"contact_face": "(103)", "contact_strains_percent": [3.5, -5.1], "area_angstrom2": 52.3, "formula": "As15Ga24In26Sb15", "electron_barrier_eV": 0.26, "hole_barrier_eV": 0.15, "interface_energy_J_per_m2": 0.33, "k_mesh": [6, 4, 1], "largest_force_eV_per_angstrom": 0.074, "relaxation_settled": true, "thickest_mixed_layer_angstrom": 6.0, "contact_atoms": 26, "contact_atoms_over_3.6_angstrom_from_the_semiconductors": 10, "structure_from_the_learned_potential": {"lattice_angstrom": [[4.176, 4.176, 0.0], [-8.351, 4.176, 0.0], [-0.09, -3.144, 41.068]], "species": ["Sb", "In", "In", "In", "In", "In", "In", "Sb", "In", "In", "In", "As", "As", "As", "Ga", "Ga", "Ga", "Sb", "Sb", "Sb", "Ga", "Ga", "Ga", "As", "As", "As", "Ga", "Ga", "Ga", "Sb", "Sb", "Sb", "Ga", "Ga", "Ga", "As", "As", "As", "Ga", "Ga", "Ga", "Sb", "Sb", "Sb", "Ga", "Ga", "Ga", "As", "As", "As", "Ga", "Ga", "Ga", "Sb", "Sb", "Sb", "Ga", "Ga", "Ga", "As", "As", "As", "In", "In", "In", "In", "In", "Sb", "In", "In", "In", "In", "In", "In", "In", "In", "In", "In", "In", "In"], "cartesian_positions_angstrom": [[-2.988, 5.104, -20.726], [-5.144, 7.26, -19.53], [-2.851, 1.266, -19.276], [-2.378, 4.362, -17.884], [-6.39, 3.704, -18.237], [0.855, 2.088, -16.849], [-0.132, 6.183, -16.886], [-4.553, 6.341, -16.572], [-4.202, 4.01, -14.812], [0.031, 4.062, -14.868], [-0.026, 0.26, -14.781], [-2.073, 4.166, -13.251], [-6.28, 4.174, -13.194], [2.071, 4.215, -13.183], [-2.095, 6.254, -11.853], [-2.1, 2.113, -11.827], [-6.24, 6.276, -11.84], [0.006, 2.099, -10.259], [-0.011, 6.273, -10.246], [-4.167, 6.26, -10.242], [0.007, 0.011, -8.674], [0.005, 4.18, -8.669], [-4.182, 4.178, -8.658], [-6.266, 4.182, -7.281], [2.093, 4.182, -7.291], [-2.086, 4.178, -7.288], [-2.089, 6.266, -5.91], [-6.264, 6.272, -5.91], [-2.087, 2.092, -5.911], [-4.176, 2.088, -4.326], [-4.176, 6.264, -4.326], [0.0, 2.088, -4.326], [-4.176, 4.176, -2.748], [0.0, 0.0, -2.748], [0.0, 4.176, -2.748], [-6.264, 4.176, -1.374], [2.088, 4.176, -1.374], [-2.088, 4.176, -1.374], [-2.088, 6.264, 0.0], [-6.264, 6.264, 0.0], [-2.088, 2.088, 0.0], [-4.176, 2.088, 1.579], [-4.176, 6.264, 1.579], [0.0, 2.088, 1.579], [-4.176, 4.176, 3.158], [0.0, 0.0, 3.158], [0.0, 4.176, 3.158], [-6.264, 4.176, 4.531], [2.088, 4.176, 4.531], [-2.088, 4.176, 4.531], [-2.099, 6.261, 5.907], [-6.259, 6.267, 5.917], [-2.086, 2.088, 5.906], [-0.003, 2.097, 7.495], [-0.005, 6.261, 7.481], [-4.172, 6.248, 7.512], [0.016, 0.008, 9.069], [-4.177, 4.14, 9.098], [-0.012, 4.194, 9.085], [2.103, 4.143, 10.416], [-6.268, 4.156, 10.476], [-2.097, 4.17, 10.475], [-2.388, 6.236, 12.132], [-6.131, 6.25, 12.133], [-1.936, 2.049, 12.058], [-0.074, 0.003, 13.564], [0.134, 3.189, 13.984], [-0.026, 6.204, 13.771], [-4.28, 5.0, 14.348], [2.477, 3.215, 16.056], [-2.64, 5.508, 16.877], [-6.85, 4.324, 16.123], [-0.899, 2.872, 16.738], [0.547, 5.69, 16.665], [-4.689, 3.67, 18.405], [1.744, 1.79, 18.782], [3.187, 4.522, 18.737], [-2.713, 5.863, 19.929], [-0.176, -0.574, 21.532], [-0.598, 3.676, 19.735]]}, "structure_relaxed_in_r2scan": {"lattice_angstrom": [[4.176, 4.176, 0.0], [-8.351, 4.176, 0.0], [-0.047, -3.257, 41.13]], "species": ["Sb", "In", "In", "In", "In", "In", "In", "Sb", "In", "In", "In", "As", "As", "As", "Ga", "Ga", "Ga", "Sb", "Sb", "Sb", "Ga", "Ga", "Ga", "As", "As", "As", "Ga", "Ga", "Ga", "Sb", "Sb", "Sb", "Ga", "Ga", "Ga", "As", "As", "As", "Ga", "Ga", "Ga", "Sb", "Sb", "Sb", "Ga", "Ga", "Ga", "As", "As", "As", "Ga", "Ga", "Ga", "Sb", "Sb", "Sb", "Ga", "Ga", "Ga", "As", "As", "As", "In", "In", "In", "In", "In", "Sb", "In", "In", "In", "In", "In", "In", "In", "In", "In", "In", "In", "In"], "cartesian_positions_angstrom": [[-2.805, 5.247, -20.786], [-5.212, 7.23, -19.616], [-2.92, 1.417, -19.424], [-2.346, 4.256, -18.02], [-6.598, 3.589, -18.29], [0.86, 2.12, -16.676], [-0.232, 6.158, -16.922], [-4.591, 6.311, -16.568], [-4.204, 4.002, -14.801], [0.059, 4.141, -14.793], [-0.009, 0.163, -14.759], [-2.076, 4.165, -13.225], [-6.266, 4.149, -13.153], [2.104, 4.218, -13.122], [-2.094, 6.242, -11.815], [-2.084, 2.12, -11.785], [-6.237, 6.261, -11.811], [0.017, 2.098, -10.232], [-0.006, 6.264, -10.228], [-4.167, 6.252, -10.222], [0.004, 0.004, -8.66], [0.013, 4.179, -8.648], [-4.186, 4.169, -8.643], [-6.27, 4.177, -7.272], [2.096, 4.178, -7.276], [-2.087, 4.172, -7.282], [-2.089, 6.26, -5.903], [-6.263, 6.266, -5.901], [-2.086, 2.09, -5.902], [-4.176, 2.088, -4.326], [-4.176, 6.264, -4.326], [0.0, 2.088, -4.326], [-4.176, 4.176, -2.748], [0.0, 0.0, -2.748], [0.0, 4.176, -2.748], [-6.264, 4.176, -1.374], [2.088, 4.176, -1.374], [-2.088, 4.176, -1.374], [-2.088, 6.264, 0.0], [-6.264, 6.264, 0.0], [-2.088, 2.088, 0.0], [-4.176, 2.088, 1.579], [-4.176, 6.264, 1.579], [0.0, 2.088, 1.579], [-4.176, 4.176, 3.158], [0.0, 0.0, 3.158], [0.0, 4.176, 3.158], [-6.264, 4.176, 4.531], [2.088, 4.176, 4.531], [-2.088, 4.176, 4.531], [-2.107, 6.262, 5.905], [-6.267, 6.27, 5.911], [-2.098, 2.088, 5.904], [-0.015, 2.128, 7.479], [-0.018, 6.269, 7.474], [-4.185, 6.266, 7.498], [-0.0, 0.04, 9.036], [-4.196, 4.158, 9.072], [-0.031, 4.21, 9.088], [2.1, 4.183, 10.394], [-6.292, 4.176, 10.444], [-2.138, 4.196, 10.463], [-2.496, 6.275, 12.097], [-6.059, 6.277, 12.084], [-2.037, 2.08, 12.067], [-0.117, 0.034, 13.596], [0.186, 3.162, 13.96], [-0.152, 6.169, 13.786], [-4.471, 4.886, 14.5], [2.549, 3.204, 16.14], [-2.647, 5.763, 16.735], [-6.986, 4.486, 16.163], [-0.784, 2.601, 16.727], [0.574, 5.58, 16.661], [-4.534, 3.653, 18.314], [1.909, 1.748, 18.8], [3.388, 4.361, 19.02], [-2.68, 5.812, 19.867], [-0.094, -0.867, 21.761], [-0.459, 3.824, 19.553]]}}, {"contact_face": "(100)", "contact_strains_percent": [-4.0, -6.7], "area_angstrom2": 87.2, "formula": "As20Ga40In46Sb25", "electron_barrier_eV": 0.32, "hole_barrier_eV": 0.09, "interface_energy_J_per_m2": 0.26, "k_mesh": [4, 4, 1], "largest_force_eV_per_angstrom": 0.067, "relaxation_settled": true, "thickest_mixed_layer_angstrom": 0.0, "contact_atoms": 46, "contact_atoms_over_3.6_angstrom_from_the_semiconductors": 35, "structure_from_the_learned_potential": {"lattice_angstrom": [[4.176, 8.351, 0.0], [-8.351, 4.176, 0.0], [-1.261, -2.455, 40.508]], "species": ["In", "In", "In", "In", "In", "In", "In", "In", "In", "In", "Sb", "Sb", "Sb", "Sb", "Sb", "Ga", "Ga", "Ga", "Ga", "Ga", "As", "As", "As", "As", "As", "Ga", "Ga", "Ga", "Ga", "Ga", "Sb", "Sb", "Sb", "Sb", "Sb", "Ga", "Ga", "Ga", "Ga", "Ga", "As", "As", "As", "As", "As", "Ga", "Ga", "Ga", "Ga", "Ga", "Sb", "Sb", "Sb", "Sb", "Sb", "Ga", "Ga", "Ga", "Ga", "Ga", "As", "As", "As", "As", "As", "Ga", "Ga", "Ga", "Ga", "Ga", "Sb", "Sb", "Sb", "Sb", "Sb", "Ga", "Ga", "Ga", "Ga", "Ga", "As", "As", "As", "As", "As", "Ga", "Ga", "Ga", "Ga", "Ga", "Sb", "Sb", "Sb", "Sb", "Sb", "In", "In", "In", "In", "In", "In", "In", "In", "In", "In", "In", "In", "In", "In", "In", "In", "In", "In", "In", "In", "In", "In", "In", "In", "In", "In", "In", "In", "In", "In", "In", "In", "In", "In", "In", "In"], "cartesian_positions_angstrom": [[-2.553, 9.038, -14.323], [-4.398, 4.131, -14.093], [2.463, 8.141, -13.757], [1.406, 3.712, -13.838], [-4.183, 6.96, -12.976], [-7.204, 4.984, -13.029], [-1.612, 5.268, -12.882], [-1.58, 2.418, -12.196], [1.902, 5.979, -11.989], [-1.931, 10.679, -12.067], [-0.385, 6.237, -10.329], [-3.867, 2.108, -10.351], [-4.167, 10.416, -10.289], [0.6, 2.097, -10.135], [-4.791, 6.298, -10.178], [-0.013, 8.355, -8.768], [-4.192, 4.138, -8.702], [0.037, 4.251, -8.664], [-4.128, 12.496, -8.666], [-4.224, 8.378, -8.639], [-6.245, 4.123, -7.252], [2.078, 4.247, -7.223], [2.088, 8.362, -7.342], [-2.088, 4.173, -7.325], [-2.092, 8.343, -7.321], [-2.086, 10.4, -5.897], [-6.263, 6.266, -5.913], [2.088, 6.324, -5.891], [-2.095, 2.092, -5.932], [-2.083, 6.257, -5.929], [-4.176, 2.088, -4.326], [-4.176, 6.264, -4.326], [-4.176, 10.439, -4.326], [0.0, 2.088, -4.326], [0.0, 6.264, -4.326], [-4.176, 4.176, -2.748], [-4.176, 8.351, -2.748], [0.0, 0.0, -2.748], [0.0, 4.176, -2.748], [0.0, 8.351, -2.748], [-6.264, 4.176, -1.374], [2.088, 4.176, -1.374], [2.088, 8.351, -1.374], [-2.088, 4.176, -1.374], [-2.088, 8.351, -1.374], [-2.088, 10.439, 0.0], [-6.264, 6.264, 0.0], [2.088, 6.264, 0.0], [-2.088, 2.088, 0.0], [-2.088, 6.264, 0.0], [-4.176, 2.088, 1.579], [-4.176, 6.264, 1.579], [-4.176, 10.439, 1.579], [0.0, 2.088, 1.579], [0.0, 6.264, 1.579], [-4.176, 4.176, 3.158], [-4.176, 8.351, 3.158], [0.0, 0.0, 3.158], [0.0, 4.176, 3.158], [0.0, 8.351, 3.158], [-6.264, 4.176, 4.531], [2.088, 4.176, 4.531], [2.088, 8.351, 4.531], [-2.088, 4.176, 4.531], [-2.088, 8.351, 4.531], [-2.096, 10.441, 5.913], [-6.266, 6.263, 5.908], [2.088, 6.264, 5.911], [-2.089, 2.087, 5.907], [-2.085, 6.264, 5.91], [-4.178, 2.087, 7.488], [-4.174, 6.262, 7.486], [0.004, 6.26, 7.496], [-4.182, 10.425, 7.506], [-0.003, 2.077, 7.486], [0.004, 8.357, 9.075], [-8.365, 4.172, 9.078], [-4.168, 4.175, 9.069], [-4.185, 8.333, 9.09], [0.009, 4.162, 9.067], [2.077, 8.375, 10.462], [-6.259, 4.15, 10.438], [-6.276, 8.315, 10.465], [-2.085, 8.342, 10.462], [-2.074, 4.186, 10.45], [2.084, 6.256, 11.797], [-2.083, 2.134, 11.867], [-2.072, 10.428, 11.842], [-6.276, 6.202, 11.856], [-2.064, 6.262, 11.851], [-0.009, 1.996, 13.473], [-4.196, 10.577, 13.372], [-4.182, 2.078, 13.454], [0.047, 6.207, 13.443], [-4.16, 6.201, 13.406], [-4.364, 8.41, 15.097], [0.542, 8.308, 15.25], [-4.282, 4.179, 15.339], [0.372, 4.116, 15.308], [-2.026, 8.384, 16.891], [3.466, 8.292, 15.387], [-6.61, 4.627, 16.936], [-1.992, 4.025, 17.094], [0.059, 6.197, 17.967], [-5.982, 7.641, 17.406], [-3.317, 1.356, 17.908], [-4.225, 10.505, 17.862], [-3.656, 6.182, 18.613], [1.516, 4.264, 20.102], [-5.41, 3.136, 19.145], [-0.255, 1.931, 18.623], [-2.102, 8.562, 19.926], [2.215, 7.739, 19.768], [-2.19, 4.065, 20.339], [-5.27, 5.436, 21.283], [-3.621, 1.547, 21.316], [-7.607, 3.031, 21.225], [-0.394, 6.392, 21.259], [-4.482, 8.44, 21.865], [-0.083, 1.904, 21.728], [-4.368, 3.378, 23.735], [2.134, 7.268, 22.912], [-1.73, 8.936, 23.248], [0.464, 4.455, 23.539], [-2.807, 6.015, 23.206], [-7.552, 3.231, 24.332], [-1.749, 1.823, 24.376], [-5.018, 8.979, 24.825], [0.302, 8.012, 25.267], [-6.24, 6.046, 24.274], [-1.561, 4.694, 25.754]]}, "structure_relaxed_in_r2scan": {"lattice_angstrom": [[4.176, 8.351, 0.0], [-8.351, 4.176, 0.0], [-1.092, -2.277, 40.694]], "species": ["In", "In", "In", "In", "In", "In", "In", "In", "In", "In", "Sb", "Sb", "Sb", "Sb", "Sb", "Ga", "Ga", "Ga", "Ga", "Ga", "As", "As", "As", "As", "As", "Ga", "Ga", "Ga", "Ga", "Ga", "Sb", "Sb", "Sb", "Sb", "Sb", "Ga", "Ga", "Ga", "Ga", "Ga", "As", "As", "As", "As", "As", "Ga", "Ga", "Ga", "Ga", "Ga", "Sb", "Sb", "Sb", "Sb", "Sb", "Ga", "Ga", "Ga", "Ga", "Ga", "As", "As", "As", "As", "As", "Ga", "Ga", "Ga", "Ga", "Ga", "Sb", "Sb", "Sb", "Sb", "Sb", "Ga", "Ga", "Ga", "Ga", "Ga", "As", "As", "As", "As", "As", "Ga", "Ga", "Ga", "Ga", "Ga", "Sb", "Sb", "Sb", "Sb", "Sb", "In", "In", "In", "In", "In", "In", "In", "In", "In", "In", "In", "In", "In", "In", "In", "In", "In", "In", "In", "In", "In", "In", "In", "In", "In", "In", "In", "In", "In", "In", "In", "In", "In", "In", "In", "In"], "cartesian_positions_angstrom": [[-2.676, 8.952, -14.332], [-4.291, 4.116, -14.11], [2.551, 8.176, -13.744], [1.288, 3.845, -13.779], [-4.302, 6.885, -12.971], [-7.131, 5.049, -13.039], [-1.554, 5.318, -12.928], [-1.59, 2.43, -12.251], [1.925, 6.07, -11.92], [-1.962, 10.662, -12.114], [-0.403, 6.235, -10.309], [-3.875, 2.119, -10.368], [-4.129, 10.406, -10.248], [0.629, 2.085, -10.12], [-4.801, 6.303, -10.137], [-0.01, 8.366, -8.773], [-4.194, 4.132, -8.687], [0.036, 4.243, -8.647], [-4.115, 12.494, -8.635], [-4.213, 8.373, -8.592], [-6.236, 4.11, -7.231], [2.075, 4.248, -7.206], [2.081, 8.366, -7.342], [-2.09, 4.171, -7.309], [-2.072, 8.335, -7.304], [-2.085, 10.386, -5.886], [-6.262, 6.262, -5.907], [2.087, 6.334, -5.887], [-2.097, 2.089, -5.927], [-2.079, 6.252, -5.918], [-4.176, 2.088, -4.326], [-4.176, 6.264, -4.326], [-4.176, 10.439, -4.326], [0.0, 2.088, -4.326], [0.0, 6.264, -4.326], [-4.176, 4.176, -2.748], [-4.176, 8.351, -2.748], [0.0, 0.0, -2.748], [0.0, 4.176, -2.748], [0.0, 8.351, -2.748], [-6.264, 4.176, -1.374], [2.088, 4.176, -1.374], [2.088, 8.351, -1.374], [-2.088, 4.176, -1.374], [-2.088, 8.351, -1.374], [-2.088, 10.439, 0.0], [-6.264, 6.264, 0.0], [2.088, 6.264, 0.0], [-2.088, 2.088, 0.0], [-2.088, 6.264, 0.0], [-4.176, 2.088, 1.579], [-4.176, 6.264, 1.579], [-4.176, 10.439, 1.579], [0.0, 2.088, 1.579], [0.0, 6.264, 1.579], [-4.176, 4.176, 3.158], [-4.176, 8.351, 3.158], [0.0, 0.0, 3.158], [0.0, 4.176, 3.158], [0.0, 8.351, 3.158], [-6.264, 4.176, 4.531], [2.088, 4.176, 4.531], [2.088, 8.351, 4.531], [-2.088, 4.176, 4.531], [-2.088, 8.351, 4.531], [-2.088, 10.439, 5.912], [-6.267, 6.262, 5.904], [2.092, 6.262, 5.906], [-2.088, 2.086, 5.903], [-2.084, 6.263, 5.903], [-4.17, 2.085, 7.485], [-4.175, 6.258, 7.475], [0.003, 6.257, 7.479], [-4.177, 10.428, 7.494], [-0.003, 2.069, 7.48], [0.016, 8.345, 9.058], [-8.361, 4.164, 9.076], [-4.165, 4.178, 9.06], [-4.177, 8.331, 9.067], [0.002, 4.16, 9.044], [2.08, 8.341, 10.456], [-6.253, 4.161, 10.429], [-6.277, 8.313, 10.426], [-2.075, 8.341, 10.425], [-2.071, 4.19, 10.427], [2.078, 6.207, 11.805], [-2.1, 2.117, 11.809], [-2.076, 10.42, 11.797], [-6.261, 6.234, 11.824], [-2.045, 6.275, 11.822], [-0.022, 1.991, 13.391], [-4.173, 10.47, 13.353], [-4.188, 2.058, 13.401], [0.036, 6.247, 13.457], [-4.145, 6.216, 13.365], [-4.051, 8.356, 15.148], [0.693, 8.366, 15.214], [-4.206, 4.148, 15.25], [-0.002, 4.076, 15.228], [-1.829, 8.244, 17.006], [3.583, 8.283, 15.257], [-6.576, 4.764, 16.818], [-2.103, 4.206, 17.253], [0.305, 6.185, 17.886], [-6.112, 7.862, 17.17], [-3.31, 1.43, 17.909], [-4.388, 10.517, 17.673], [-4.077, 6.079, 18.625], [1.491, 4.247, 20.067], [-5.686, 2.953, 18.966], [-0.245, 1.999, 18.587], [-2.376, 8.411, 19.918], [2.391, 7.824, 19.884], [-2.262, 4.208, 20.511], [-5.344, 5.264, 21.411], [-3.717, 1.554, 21.182], [-7.486, 2.92, 21.406], [-0.335, 6.552, 21.16], [-4.617, 8.346, 21.975], [-0.209, 1.893, 21.704], [-4.327, 3.257, 23.782], [2.164, 7.296, 23.004], [-1.773, 8.844, 23.204], [0.374, 4.505, 23.46], [-2.796, 5.921, 23.42], [-7.45, 3.282, 24.488], [-1.665, 1.898, 24.477], [-4.994, 9.016, 24.929], [0.252, 7.995, 25.295], [-6.278, 6.144, 24.325], [-1.294, 4.97, 25.978]]}}, {"contact_face": "(110)", "contact_strains_percent": [1.8, -6.7], "area_angstrom2": 87.2, "formula": "As20Ga40In45Sb25", "electron_barrier_eV": 0.26, "hole_barrier_eV": 0.16, "interface_energy_J_per_m2": 0.33, "rough_electron_barriers_at_the_semiconductors_upper_and_lower_faces_from_the_field_in_its_middle_eV": [0.32, 0.19], "k_mesh": [4, 4, 1], "largest_force_eV_per_angstrom": 0.061, "relaxation_settled": true, "thickest_mixed_layer_angstrom": 0.0, "contact_atoms": 45, "contact_atoms_over_3.6_angstrom_from_the_semiconductors": 34, "structure_from_the_learned_potential": {"lattice_angstrom": [[4.176, 8.351, 0.0], [-8.351, 4.176, 0.0], [-1.903, -0.298, 39.982]], "species": ["In", "In", "In", "In", "In", "In", "In", "In", "In", "In", "In", "In", "In", "In", "Sb", "Sb", "Sb", "Sb", "Sb", "Ga", "Ga", "Ga", "Ga", "Ga", "As", "As", "As", "As", "As", "Ga", "Ga", "Ga", "Ga", "Ga", "Sb", "Sb", "Sb", "Sb", "Sb", "Ga", "Ga", "Ga", "Ga", "Ga", "As", "As", "As", "As", "As", "Ga", "Ga", "Ga", "Ga", "Ga", "Sb", "Sb", "Sb", "Sb", "Sb", "Ga", "Ga", "Ga", "Ga", "Ga", "As", "As", "As", "As", "As", "Ga", "Ga", "Ga", "Ga", "Ga", "Sb", "Sb", "Sb", "Sb", "Sb", "Ga", "Ga", "Ga", "Ga", "Ga", "As", "As", "As", "As", "As", "Ga", "Ga", "Ga", "Ga", "Ga", "Sb", "Sb", "Sb", "Sb", "Sb", "In", "In", "In", "In", "In", "In", "In", "In", "In", "In", "In", "In", "In", "In", "In", "In", "In", "In", "In", "In", "In", "In", "In", "In", "In", "In", "In", "In", "In", "In", "In"], "cartesian_positions_angstrom": [[-4.437, 10.748, -14.392], [0.02, 1.375, -14.559], [0.942, 5.364, -14.496], [-5.228, 6.948, -14.556], [-4.702, 3.495, -14.57], [0.722, 8.602, -14.764], [-1.739, 4.083, -14.016], [-2.337, 8.406, -14.234], [2.032, 7.403, -12.152], [-2.091, 10.527, -12.142], [-6.258, 5.151, -12.242], [-2.109, 1.976, -12.076], [-2.129, 6.326, -12.196], [2.107, 4.17, -11.794], [0.019, 6.29, -10.334], [-4.272, 10.433, -10.314], [-4.26, 6.25, -10.333], [0.111, 2.089, -10.312], [-0.031, 10.438, -10.215], [4.182, 8.354, -8.68], [-0.006, 8.332, -8.664], [-4.175, 4.2, -8.67], [-4.18, 8.344, -8.671], [0.02, 4.182, -8.68], [-6.262, 4.174, -7.287], [2.091, 4.183, -7.28], [2.091, 8.36, -7.295], [-2.08, 4.188, -7.302], [-2.091, 8.345, -7.289], [-2.087, 10.44, -5.909], [-6.268, 6.261, -5.908], [2.091, 6.28, -5.908], [-2.088, 2.095, -5.914], [-2.088, 6.265, -5.907], [-4.176, 2.088, -4.326], [-4.176, 6.264, -4.326], [-4.176, 10.439, -4.326], [0.0, 2.088, -4.326], [0.0, 6.264, -4.326], [-4.176, 4.176, -2.748], [-4.176, 8.351, -2.748], [0.0, 0.0, -2.748], [0.0, 4.176, -2.748], [0.0, 8.351, -2.748], [-6.264, 4.176, -1.374], [2.088, 4.176, -1.374], [2.088, 8.351, -1.374], [-2.088, 4.176, -1.374], [-2.088, 8.351, -1.374], [-2.088, 10.439, 0.0], [-6.264, 6.264, 0.0], [2.088, 6.264, 0.0], [-2.088, 2.088, 0.0], [-2.088, 6.264, 0.0], [-4.176, 2.088, 1.579], [-4.176, 6.264, 1.579], [-4.176, 10.439, 1.579], [0.0, 2.088, 1.579], [0.0, 6.264, 1.579], [-4.176, 4.176, 3.158], [-4.176, 8.351, 3.158], [0.0, 0.0, 3.158], [0.0, 4.176, 3.158], [0.0, 8.351, 3.158], [-6.264, 4.176, 4.531], [2.088, 4.176, 4.531], [2.088, 8.351, 4.531], [-2.088, 4.176, 4.531], [-2.088, 8.351, 4.531], [-2.081, 10.439, 5.906], [-6.262, 6.263, 5.904], [2.078, 6.267, 5.906], [-2.086, 2.089, 5.918], [-2.095, 6.264, 5.916], [-4.178, 10.447, 7.469], [0.014, 2.083, 7.494], [-4.19, 6.252, 7.498], [-4.177, 2.094, 7.505], [-0.005, 6.25, 7.502], [-4.221, 8.366, 9.044], [-8.304, 4.164, 9.07], [-0.008, 8.346, 9.076], [-0.005, 4.16, 9.095], [-4.178, 4.176, 9.11], [2.126, 8.371, 10.416], [-2.148, 8.327, 10.403], [2.078, 4.204, 10.476], [-6.251, 4.155, 10.508], [-2.083, 4.16, 10.489], [2.084, 6.325, 11.834], [-2.1, 10.36, 11.843], [-2.078, 2.057, 11.871], [-2.098, 6.271, 11.831], [-6.233, 6.296, 11.867], [-0.024, 6.85, 13.381], [-0.001, 9.912, 13.471], [-4.191, 10.4, 13.453], [0.023, 2.324, 13.442], [-4.162, 5.901, 13.442], [-8.079, 4.269, 15.195], [-5.151, 3.802, 15.288], [-0.13, 4.588, 15.247], [-3.944, 8.138, 15.145], [-2.58, 4.036, 16.772], [-1.181, 8.014, 16.222], [1.739, 9.296, 16.335], [2.14, 4.019, 16.985], [-5.201, 5.576, 18.274], [1.154, 6.689, 17.998], [-0.684, 10.523, 18.156], [-3.587, 9.238, 18.188], [4.557, 8.18, 18.193], [-0.267, 2.942, 18.506], [-2.019, 6.309, 18.711], [3.335, 6.45, 20.668], [1.272, 2.17, 21.027], [1.949, 9.208, 19.904], [-1.019, 8.577, 20.724], [0.27, 5.313, 20.689], [-2.838, 3.871, 20.564], [-1.763, 11.758, 20.866], [-4.191, 7.428, 20.744], [4.252, 8.433, 23.016], [2.178, 4.43, 23.131], [-0.957, 3.115, 23.053], [0.121, 10.593, 23.243], [1.143, 7.605, 22.883], [-1.994, 6.256, 22.768], [-4.907, 5.392, 23.456], [-3.108, 9.501, 23.046]]}, "structure_relaxed_in_r2scan": {"lattice_angstrom": [[4.176, 8.351, 0.0], [-8.351, 4.176, 0.0], [-2.195, -0.612, 40.158]], "species": ["In", "In", "In", "In", "In", "In", "In", "In", "In", "In", "In", "In", "In", "In", "Sb", "Sb", "Sb", "Sb", "Sb", "Ga", "Ga", "Ga", "Ga", "Ga", "As", "As", "As", "As", "As", "Ga", "Ga", "Ga", "Ga", "Ga", "Sb", "Sb", "Sb", "Sb", "Sb", "Ga", "Ga", "Ga", "Ga", "Ga", "As", "As", "As", "As", "As", "Ga", "Ga", "Ga", "Ga", "Ga", "Sb", "Sb", "Sb", "Sb", "Sb", "Ga", "Ga", "Ga", "Ga", "Ga", "As", "As", "As", "As", "As", "Ga", "Ga", "Ga", "Ga", "Ga", "Sb", "Sb", "Sb", "Sb", "Sb", "Ga", "Ga", "Ga", "Ga", "Ga", "As", "As", "As", "As", "As", "Ga", "Ga", "Ga", "Ga", "Ga", "Sb", "Sb", "Sb", "Sb", "Sb", "In", "In", "In", "In", "In", "In", "In", "In", "In", "In", "In", "In", "In", "In", "In", "In", "In", "In", "In", "In", "In", "In", "In", "In", "In", "In", "In", "In", "In", "In", "In"], "cartesian_positions_angstrom": [[-4.391, 10.952, -14.369], [0.135, 1.634, -14.551], [0.929, 5.483, -14.334], [-5.113, 7.085, -14.349], [-4.714, 3.847, -14.536], [0.85, 8.644, -14.702], [-1.76, 4.114, -14.096], [-2.204, 8.35, -14.317], [2.033, 7.281, -11.978], [-2.112, 10.48, -12.23], [-6.266, 5.116, -12.15], [-2.15, 1.88, -12.174], [-2.148, 6.308, -12.195], [2.073, 4.097, -11.688], [-0.059, 6.257, -10.273], [-4.197, 10.394, -10.283], [-4.243, 6.242, -10.296], [0.023, 2.062, -10.331], [-0.049, 10.411, -10.274], [4.179, 8.331, -8.674], [-0.026, 8.336, -8.655], [-4.18, 4.157, -8.673], [-4.18, 8.317, -8.637], [-0.016, 4.142, -8.663], [-6.263, 4.167, -7.288], [2.074, 4.166, -7.282], [2.079, 8.344, -7.297], [-2.101, 4.157, -7.282], [-2.093, 8.341, -7.263], [-2.09, 10.439, -5.902], [-6.266, 6.251, -5.905], [2.086, 6.263, -5.909], [-2.088, 2.069, -5.907], [-2.089, 6.248, -5.902], [-4.176, 2.088, -4.326], [-4.176, 6.264, -4.326], [-4.176, 10.439, -4.326], [0.0, 2.088, -4.326], [0.0, 6.264, -4.326], [-4.176, 4.176, -2.748], [-4.176, 8.351, -2.748], [0.0, 0.0, -2.748], [0.0, 4.176, -2.748], [0.0, 8.351, -2.748], [-6.264, 4.176, -1.374], [2.088, 4.176, -1.374], [2.088, 8.351, -1.374], [-2.088, 4.176, -1.374], [-2.088, 8.351, -1.374], [-2.088, 10.439, 0.0], [-6.264, 6.264, 0.0], [2.088, 6.264, 0.0], [-2.088, 2.088, 0.0], [-2.088, 6.264, 0.0], [-4.176, 2.088, 1.579], [-4.176, 6.264, 1.579], [-4.176, 10.439, 1.579], [0.0, 2.088, 1.579], [0.0, 6.264, 1.579], [-4.176, 4.176, 3.158], [-4.176, 8.351, 3.158], [0.0, 0.0, 3.158], [0.0, 4.176, 3.158], [0.0, 8.351, 3.158], [-6.264, 4.176, 4.531], [2.088, 4.176, 4.531], [2.088, 8.351, 4.531], [-2.088, 4.176, 4.531], [-2.088, 8.351, 4.531], [-2.082, 10.439, 5.899], [-6.266, 6.262, 5.892], [2.072, 6.266, 5.896], [-2.091, 2.086, 5.911], [-2.097, 6.264, 5.911], [-4.184, 10.447, 7.444], [0.01, 2.085, 7.471], [-4.197, 6.255, 7.477], [-4.18, 2.097, 7.489], [-0.008, 6.248, 7.485], [-4.239, 8.37, 9.012], [-8.309, 4.165, 9.034], [-0.018, 8.345, 9.048], [-0.013, 4.154, 9.066], [-4.186, 4.183, 9.082], [2.122, 8.37, 10.369], [-2.165, 8.336, 10.355], [2.066, 4.204, 10.443], [-6.265, 4.157, 10.463], [-2.09, 4.163, 10.446], [2.074, 6.331, 11.788], [-2.096, 10.361, 11.796], [-2.108, 2.051, 11.814], [-2.108, 6.286, 11.777], [-6.239, 6.287, 11.817], [-0.04, 6.9, 13.33], [-0.016, 9.895, 13.411], [-4.202, 10.397, 13.394], [0.0, 2.331, 13.361], [-4.168, 5.861, 13.379], [-8.105, 4.283, 15.125], [-5.151, 3.807, 15.292], [-0.124, 4.582, 15.169], [-3.937, 8.11, 15.076], [-2.51, 4.069, 16.78], [-1.222, 7.869, 16.302], [1.803, 9.339, 16.607], [2.135, 4.018, 16.916], [-5.174, 5.662, 18.424], [1.215, 6.662, 17.987], [-0.781, 10.594, 18.142], [-3.654, 9.232, 18.202], [4.624, 8.174, 18.079], [-0.084, 2.873, 18.643], [-1.988, 6.234, 18.842], [3.41, 6.523, 20.788], [1.38, 2.213, 21.295], [1.962, 9.181, 19.89], [-1.01, 8.696, 20.772], [0.441, 5.286, 20.717], [-2.775, 3.766, 20.792], [-1.806, 11.841, 20.947], [-4.129, 7.528, 20.847], [4.048, 8.504, 23.156], [2.316, 4.56, 23.233], [-0.741, 3.212, 23.336], [0.114, 10.618, 23.258], [0.952, 7.596, 23.017], [-1.914, 6.112, 22.746], [-4.851, 5.524, 23.652], [-3.022, 9.624, 23.222]]}}, {"contact_face": "(101)", "contact_strains_percent": [1.2, -0.9], "area_angstrom2": 87.2, "formula": "As20Ga40In49Sb25", "electron_barrier_eV": 0.26, "hole_barrier_eV": 0.16, "interface_energy_J_per_m2": 0.32, "k_mesh": [6, 2, 1], "largest_force_eV_per_angstrom": 0.041, "relaxation_settled": true, "thickest_mixed_layer_angstrom": 0.0, "contact_atoms": 49, "contact_atoms_over_3.6_angstrom_from_the_semiconductors": 38, "structure_from_the_learned_potential": {"lattice_angstrom": [[4.176, 4.176, 0.0], [-12.527, 8.351, 0.0], [3.99, -0.457, 41.525]], "species": ["In", "In", "In", "In", "In", "In", "In", "In", "In", "In", "In", "In", "In", "In", "In", "In", "Sb", "Sb", "Sb", "Sb", "Sb", "Ga", "Ga", "Ga", "Ga", "Ga", "As", "As", "As", "As", "As", "Ga", "Ga", "Ga", "Ga", "Ga", "Sb", "Sb", "Sb", "Sb", "Sb", "Ga", "Ga", "Ga", "Ga", "Ga", "As", "As", "As", "As", "As", "Ga", "Ga", "Ga", "Ga", "Ga", "Sb", "Sb", "Sb", "Sb", "Sb", "Ga", "Ga", "Ga", "Ga", "Ga", "As", "As", "As", "As", "As", "Ga", "Ga", "Ga", "Ga", "Ga", "Sb", "Sb", "Sb", "Sb", "Sb", "Ga", "Ga", "Ga", "Ga", "Ga", "As", "As", "As", "As", "As", "Ga", "Ga", "Ga", "Ga", "Ga", "Sb", "Sb", "Sb", "Sb", "Sb", "In", "In", "In", "In", "In", "In", "In", "In", "In", "In", "In", "In", "In", "In", "In", "In", "In", "In", "In", "In", "In", "In", "In", "In", "In", "In", "In", "In", "In", "In", "In", "In", "In"], "cartesian_positions_angstrom": [[-4.481, 4.504, -15.88], [-7.282, 7.14, -14.952], [-6.223, 10.342, -14.91], [-9.337, 9.449, -14.823], [-2.691, 2.147, -14.826], [-1.72, 5.531, -14.994], [-4.263, 7.749, -15.477], [0.619, 3.218, -14.562], [-8.524, 12.608, -14.469], [-6.329, 4.376, -13.611], [-10.466, 8.798, -12.056], [-2.025, 3.21, -12.173], [-2.018, 6.141, -12.003], [-6.275, 9.813, -12.036], [-6.315, 6.862, -12.034], [2.116, 4.023, -11.878], [0.055, 2.058, -10.443], [-8.503, 10.421, -10.35], [-4.198, 6.284, -10.251], [0.186, 6.247, -10.297], [-8.381, 6.295, -10.209], [0.04, 4.124, -8.697], [-4.195, 4.158, -8.688], [-8.372, 12.528, -8.691], [-4.13, 8.36, -8.654], [-8.4, 8.395, -8.637], [-10.472, 8.361, -7.274], [-2.07, 8.35, -7.264], [-6.263, 8.366, -7.304], [2.092, 4.172, -7.283], [-2.077, 4.178, -7.327], [-6.266, 10.435, -5.909], [-2.083, 6.254, -5.912], [-6.264, 6.282, -5.912], [-10.443, 10.443, -5.901], [-2.089, 2.104, -5.92], [-8.351, 6.264, -4.326], [0.0, 6.264, -4.326], [-4.176, 6.264, -4.326], [-8.351, 10.439, -4.326], [0.0, 2.088, -4.326], [-8.351, 8.351, -2.748], [-4.176, 4.176, -2.748], [-4.176, 8.351, -2.748], [0.0, 0.0, -2.748], [0.0, 4.176, -2.748], [-10.439, 8.351, -1.374], [-2.088, 8.351, -1.374], [-6.264, 8.351, -1.374], [2.088, 4.176, -1.374], [-2.088, 4.176, -1.374], [-6.264, 10.439, 0.0], [-2.088, 6.264, 0.0], [-6.264, 6.264, 0.0], [-10.439, 10.439, 0.0], [-2.088, 2.088, 0.0], [-8.351, 6.264, 1.579], [0.0, 6.264, 1.579], [-4.176, 6.264, 1.579], [-8.351, 10.439, 1.579], [0.0, 2.088, 1.579], [-8.351, 8.351, 3.158], [-4.176, 4.176, 3.158], [-4.176, 8.351, 3.158], [0.0, 0.0, 3.158], [0.0, 4.176, 3.158], [-10.439, 8.351, 4.531], [-2.088, 8.351, 4.531], [-6.264, 8.351, 4.531], [2.088, 4.176, 4.531], [-2.088, 4.176, 4.531], [-6.269, 10.44, 5.906], [-2.067, 6.26, 5.914], [-6.237, 6.268, 5.905], [-10.474, 10.438, 5.904], [-2.106, 2.09, 5.919], [-8.332, 6.27, 7.459], [-8.381, 10.447, 7.462], [-4.144, 6.243, 7.499], [-0.029, 2.09, 7.51], [0.0, 6.249, 7.539], [-8.371, 8.36, 9.028], [-4.095, 8.365, 9.029], [4.104, 4.156, 9.066], [-4.151, 4.176, 9.124], [-0.011, 4.154, 9.138], [-6.214, 8.407, 10.32], [-10.497, 8.308, 10.386], [-2.086, 4.153, 10.542], [-6.238, 4.223, 10.501], [2.068, 4.111, 10.535], [-6.244, 6.417, 11.761], [-6.272, 10.418, 11.777], [-10.469, 10.306, 11.858], [-2.093, 6.277, 11.888], [-2.08, 2.032, 11.938], [-8.327, 9.819, 13.346], [-8.354, 6.807, 13.353], [-4.196, 6.667, 13.408], [0.016, 1.745, 13.531], [-0.025, 6.258, 13.515], [-4.615, 4.425, 15.061], [-0.013, 4.005, 15.258], [-8.162, 11.953, 15.324], [-3.425, 8.795, 15.249], [-2.395, 4.487, 16.979], [-9.584, 7.607, 16.187], [-2.013, -0.341, 17.172], [-5.646, 5.075, 17.916], [-5.052, 8.838, 17.628], [-4.174, 2.116, 17.905], [-7.405, 10.773, 18.585], [-7.596, 7.469, 18.326], [-10.275, 9.516, 18.694], [-0.612, 2.217, 18.08], [-3.08, 6.708, 18.986], [-10.197, 7.552, 21.404], [-9.069, 10.701, 21.375], [0.1, 1.576, 21.116], [1.52, 4.531, 20.08], [-1.993, 3.994, 20.386], [-4.766, 2.633, 20.984], [-5.168, 5.747, 21.034], [-8.241, 5.19, 20.476], [-7.002, 8.3, 21.252], [-6.053, 10.859, 24.326], [-9.317, 9.922, 24.283], [-0.004, 0.598, 23.996], [1.031, 4.037, 23.053], [-2.46, 2.968, 23.401], [-1.848, 6.23, 23.617], [-4.802, 5.335, 23.941], [-3.883, 8.671, 23.453], [-7.056, 7.662, 24.231]]}, "structure_relaxed_in_r2scan": {"lattice_angstrom": [[4.176, 4.176, 0.0], [-12.527, 8.351, 0.0], [3.992, -0.361, 41.392]], "species": ["In", "In", "In", "In", "In", "In", "In", "In", "In", "In", "In", "In", "In", "In", "In", "In", "Sb", "Sb", "Sb", "Sb", "Sb", "Ga", "Ga", "Ga", "Ga", "Ga", "As", "As", "As", "As", "As", "Ga", "Ga", "Ga", "Ga", "Ga", "Sb", "Sb", "Sb", "Sb", "Sb", "Ga", "Ga", "Ga", "Ga", "Ga", "As", "As", "As", "As", "As", "Ga", "Ga", "Ga", "Ga", "Ga", "Sb", "Sb", "Sb", "Sb", "Sb", "Ga", "Ga", "Ga", "Ga", "Ga", "As", "As", "As", "As", "As", "Ga", "Ga", "Ga", "Ga", "Ga", "Sb", "Sb", "Sb", "Sb", "Sb", "Ga", "Ga", "Ga", "Ga", "Ga", "As", "As", "As", "As", "As", "Ga", "Ga", "Ga", "Ga", "Ga", "Sb", "Sb", "Sb", "Sb", "Sb", "In", "In", "In", "In", "In", "In", "In", "In", "In", "In", "In", "In", "In", "In", "In", "In", "In", "In", "In", "In", "In", "In", "In", "In", "In", "In", "In", "In", "In", "In", "In", "In", "In"], "cartesian_positions_angstrom": [[-4.514, 4.534, -15.818], [-7.233, 7.152, -14.972], [-6.132, 10.367, -14.823], [-9.272, 9.468, -14.768], [-2.776, 2.031, -14.757], [-1.784, 5.447, -14.879], [-4.225, 7.812, -15.636], [0.685, 3.158, -14.472], [-8.494, 12.619, -14.346], [-6.407, 4.33, -13.583], [-10.463, 8.84, -12.022], [-2.045, 3.191, -12.161], [-2.016, 6.136, -11.942], [-6.262, 9.805, -11.992], [-6.316, 6.857, -12.045], [2.152, 4.02, -11.807], [0.047, 2.089, -10.449], [-8.471, 10.428, -10.338], [-4.218, 6.277, -10.247], [0.197, 6.261, -10.271], [-8.367, 6.292, -10.202], [0.044, 4.134, -8.681], [-4.21, 4.17, -8.665], [-8.365, 12.546, -8.698], [-4.133, 8.354, -8.646], [-8.403, 8.391, -8.633], [-10.475, 8.367, -7.269], [-2.08, 8.346, -7.246], [-6.266, 8.368, -7.3], [2.1, 4.176, -7.278], [-2.08, 4.184, -7.32], [-6.268, 10.436, -5.908], [-2.082, 6.25, -5.904], [-6.264, 6.286, -5.909], [-10.44, 10.446, -5.896], [-2.088, 2.108, -5.916], [-8.351, 6.264, -4.326], [0.0, 6.264, -4.326], [-4.176, 6.264, -4.326], [-8.351, 10.439, -4.326], [0.0, 2.088, -4.326], [-8.351, 8.351, -2.748], [-4.176, 4.176, -2.748], [-4.176, 8.351, -2.748], [0.0, 0.0, -2.748], [0.0, 4.176, -2.748], [-10.439, 8.351, -1.374], [-2.088, 8.351, -1.374], [-6.264, 8.351, -1.374], [2.088, 4.176, -1.374], [-2.088, 4.176, -1.374], [-6.264, 10.439, 0.0], [-2.088, 6.264, 0.0], [-6.264, 6.264, 0.0], [-10.439, 10.439, 0.0], [-2.088, 2.088, 0.0], [-8.351, 6.264, 1.579], [0.0, 6.264, 1.579], [-4.176, 6.264, 1.579], [-8.351, 10.439, 1.579], [0.0, 2.088, 1.579], [-8.351, 8.351, 3.158], [-4.176, 4.176, 3.158], [-4.176, 8.351, 3.158], [0.0, 0.0, 3.158], [0.0, 4.176, 3.158], [-10.439, 8.351, 4.531], [-2.088, 8.351, 4.531], [-6.264, 8.351, 4.531], [2.088, 4.176, 4.531], [-2.088, 4.176, 4.531], [-6.266, 10.439, 5.906], [-2.063, 6.259, 5.912], [-6.235, 6.268, 5.904], [-10.473, 10.436, 5.901], [-2.108, 2.091, 5.919], [-8.33, 6.274, 7.455], [-8.383, 10.444, 7.452], [-4.139, 6.247, 7.488], [-0.029, 2.093, 7.5], [0.0, 6.254, 7.54], [-8.372, 8.364, 9.024], [-4.08, 8.364, 9.017], [4.085, 4.157, 9.046], [-4.144, 4.186, 9.114], [-0.015, 4.151, 9.128], [-6.203, 8.415, 10.295], [-10.517, 8.319, 10.352], [-2.082, 4.151, 10.533], [-6.227, 4.227, 10.485], [2.062, 4.114, 10.52], [-6.251, 6.422, 11.739], [-6.269, 10.432, 11.736], [-10.464, 10.306, 11.834], [-2.073, 6.28, 11.866], [-2.082, 2.025, 11.925], [-8.313, 9.804, 13.309], [-8.366, 6.86, 13.328], [-4.185, 6.682, 13.356], [0.011, 1.748, 13.505], [-0.017, 6.247, 13.518], [-4.61, 4.456, 15.017], [-0.109, 3.99, 15.282], [-8.142, 11.957, 15.31], [-3.431, 8.778, 15.251], [-2.414, 4.525, 17.04], [-9.636, 7.331, 16.221], [-2.034, -0.509, 17.109], [-5.552, 5.271, 17.786], [-5.08, 8.564, 17.624], [-4.089, 2.129, 18.044], [-7.291, 10.614, 18.753], [-7.741, 7.443, 18.417], [-10.273, 9.466, 18.78], [-0.652, 2.09, 18.06], [-2.873, 6.838, 19.113], [-10.213, 7.558, 21.466], [-9.067, 10.703, 21.382], [0.085, 1.481, 21.08], [1.583, 4.415, 20.013], [-1.89, 3.972, 20.298], [-4.676, 2.514, 21.112], [-5.151, 5.577, 20.825], [-8.364, 5.163, 20.461], [-7.022, 8.199, 21.294], [-5.962, 11.172, 24.406], [-9.314, 10.166, 24.315], [-0.068, 0.734, 23.975], [0.99, 4.0, 22.979], [-2.44, 2.947, 23.304], [-1.955, 6.173, 23.588], [-4.902, 5.534, 23.806], [-3.845, 8.851, 23.508], [-7.02, 7.886, 24.33]]}}], "notes_on_the_results": {"notes": ["in cells 1, 2, 3 and 4 the two interfaces together are rich in the semiconductor's anions, as the search could choose among a face's endings and add atoms; a real contact with fewer to draw on could have another barrier", "at electron barriers under 0.19 eV the Fermi level is inside r²SCAN's own conduction band, whose electrons may hold the barrier up", "in 1 of its 4 cells the two crystals have mixed, so the interface isn't abrupt: the barrier there is that of the mixed layer found, and not of the contact's own crystal and face, and the interface energy includes the heat of that reaction, as far as this thin cell and short search let it go", "the search could add or remove atoms at the chemical potentials given, as if from a reservoir, and the interface energy includes what that gained; had the two crystals been their only source, with pure elements left over or the alloy's proportions shifted, the same cells would give 0.42 J/m², or less if those elements reacted in turn", "in cells 1, 2 and 4 the thin contact has sheared, changed its structure or lost its order, as most atoms in its middle have left its crystal's sites, and the interface energy includes what that gained", "the learned potential has this contact's own cell up to 4% from r²SCAN's, so its choice of cells, and the strain energy that the interface energy rests on, are less sure", "along (001) this ordered alloy is a stack of pure planes, and the search tried only three of each face's four endings, so which parent compound's layer meets the contact, and a surplus of up to a plane, may come from that limit or from only a slight preference"]}, "run_times": ["structure search with the learned potential PET-MAD, 8 runs (78 to 137 atoms): 320 to 617 s each on 16 vCPUs (AMD EPYC, Intel Xeon).", "r²SCAN relaxation in our DFT code, 4 runs (80 to 134 atoms): 96 to 424 s each on 16 vCPUs (AMD EPYC, Intel Xeon).", "r²SCAN single point in our DFT code (80 atoms): 741 s on 16 vCPUs (Intel Xeon).", "r²SCAN single point in our DFT code, 3 runs (130 to 134 atoms): 123 to 174 s each on 60 vCPUs (AMD EPYC, Intel Xeon)."]}